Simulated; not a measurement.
{"formula": "RuSe2", "space_group": "C2/m", "property": "optical response and colour of a metal", "method": {"name": "r²SCAN+rVV10", "program": "dft", "known_error": "In our tests on 21 metals, its reflectance near 633 nm missed the measured one by 4 percentage points in the median, but by 19 to 28 in copper, TiN and AuAl₂, and in an earlier test by 38 in VN."}, "notes": ["The spectrum is that of independent particles, without local fields or spin–orbit coupling. The free electrons' damping isn't calculated, but taken as 0.1 eV. The transitions between bands are smeared by 0.1 eV, and their lifetimes, which would smooth peaks and dips, are left out.", "A reflectance is a flat surface's at normal incidence, and the colour is that of its mirror reflection in daylight. They and ε are means over polarisations. The film is free-standing and has that mean ε, and the sunlight is AM1.5G. The sphere is far smaller than the wavelength, and a value for a range is a mean over photon energy. The dip is the lowest clear local minimum from 390 to 750 nm, and its place is only rough.", "Local fields would change ε most for light polarised perpendicular to its layers."], "caution": "The crystal's structure or ground state is in some doubt; see the notes after the results.", "structure": {"cell": {"a": 11.501, "b": 7.142, "c": 8.058, "beta": 133.6}, "sites": [["Ru", "4g", 0, 0.2289, 0], ["Ru", "4i", 0.1979, 0, 0.974], ["Se", "4i", 0.0846, 0, 0.2974], ["Se", "4i", 0.5007, 0, 0.2007], ["Se", "8j", 0.2073, 0.2411, 0.7564]], "relaxed_in": "r²SCAN+rVV10", "starting_structure": "a calculated one from the Alexandria database"}, "values": {"unscreened_plasma_energy_of_free_electrons_eV": null, "polarisation_of_plasmon_and_onset": "none, as they are those of the mean ε", "lowest_plasmon_eV": null, "interband_onset_eV": 0.44, "reflectance_percent": {"450 nm": 47, "550 nm": 47, "633 nm": 45, "650 nm": 44}, "permittivity_at_633_nm": {"ε1": 17, "ε2": 16}, "dip_in_reflectance": {"wavelength_nm": 390, "reflectance_percent": 44}, "interband_ε2": {"0.5 eV": 1.8, "0.75 eV": 12, "1 eV": 13, "1.25 eV": 13, "1.5 eV": 16, "2 eV": 17, "3 eV": 15, "5 eV": 9.0}, "colour_CIELAB": {"L*": 74, "a*": -2, "b*": 0, "C*": 2}, "sunlight_absorbed_by_an_opaque_piece_percent": 54, "daylight_through_a_10_nm_film_percent": 22, "width_of_hyperbolic_range_eV": 0.0, "absorption_of_a_small_sphere_in_water_um2_per_um3": {"400 to 700 nm": 9.5, "700 to 1350 nm": 2.9}, "mean_interband_ε2_from_800_to_2500_nm": 12}, "ground_state": {"method": "r²SCAN+rVV10", "program": "dft", "energy_above_hull_meV_per_atom": 154, "magnetic_order": "none"}, "notes_on_the_results": {"notes": ["In this method it is a semimetal, whose few free carriers depend on how the Fermi level is smeared. Their plasma energy comes out about 0.2 eV (0.2 at 63° from c, 0.2 along b and 0.1 at 20° from a), which is too rough to count as a value, and the plasmon gets none either.", "Up to 8 eV, the mean ε₂ of the transitions between bands has a local peak of 20 at 2.4 eV. It first reaches 1 at 0.44 eV.", "At 633 nm, by axis, ε is 13 + 7.8i nearly perpendicular to the ab plane, 16 + 20i at 7° from a and 21 + 20i along b. Depending on the polarisation, the reflectance runs from 36 to 50%, a contrast of 15 points by the unrounded values.", "The absorption of a small sphere of it in water has no strong, clear peak between 0.5 and 5 eV, but rises to 59 μm² per μm³ by 5 eV. The sphere's plasmon needs ε₁ near −3.5 and a small ε₂.", "From 3.47 eV to 5.64 eV, ε₁ is negative for one polarisation and positive for another, and that is the widest of several such stretches. But to count as hyperbolic it has to be larger in size than ε₂ in both, and no such range is 0.05 eV wide. Within that stretch it comes nearest at 4.66 eV, where ε is −4.2 + 9.0i along b and 5.6 + 12i perpendicular to the ab plane.", "The remaining notes are on the crystal's structure and ground state.", "The crystal lies 154 meV per atom above another structure of this formula, a measured one (COD 9014395) in space group Pa-3.", "The ground state's bands, in r²SCAN+rVV10, touch or overlap only slightly, and that functional can close a real gap."]}, "run_times": {"this_property": ["r²SCAN+rVV10 single point with independent-particle optics (12 atoms, 256 k-points, 185 bands, k·p interpolation between the k-points): 70 s on 16 vCPUs (Intel Xeon)."]}}